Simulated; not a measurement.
{"formula": "LiAuO2", "space_group": "I4_122", "property": "effective masses", "method": {"name": "r²SCAN without spin–orbit coupling or phonons, as the bare bands' conductivity masses, averaged over each edge's carriers at 300 K", "program": "The DFT code and BoltzTraP2 26.3.1"}, "notes": ["A carrier's mass is the harmonic mean over directions.", "The distance to the next band is the least at one k-point, among the states within 0.1 eV of the edge.", "Spin–orbit coupling on its heavy atoms can change the masses markedly.", "Coordinates of k are in the reciprocal axes of the conventional cell.", "The remaining notes are on the crystal's structure and ground state.", "In our tests on compounds of Rh, Ir, Pd, Pt or Au with oxygen or a halogen, the gap in r²SCAN was typically 30 to 50% narrower than HSE06's, which may itself be too wide.", "With spin–orbit coupling a gap in r²SCAN is usually too narrow, so it needn't be nearer the real one than the gap without."], "caution": "Some of these results are doubtful; see the notes after them.", "values": {"electron_mass_mₑ": 1.1, "electron_masses_by_direction_mₑ": {"in the ab plane": 1.7, "along c": 0.61}, "electron_density_of_states_mass_mₑ": 3.9, "effective_density_of_conduction_states_at_300_K_per_cm3": 1.9e+20, "conduction_bottom_at": "near k = (0.33, 0, 1)", "distance_to_the_next_conduction_band_eV": 1.3, "hole_mass_mₑ": 5.7, "hole_masses_by_direction_mₑ": {"in the ab plane": 5.2, "along c": 7.1}, "hole_density_of_states_mass_mₑ": 17, "effective_density_of_valence_states_at_300_K_per_cm3": 1.8e+21, "valence_top_at": "zone-boundary point k = (0.5, 0, 0.5)", "distance_to_the_next_valence_band_eV": 0.0}, "structure": {"cell": {"a": 4.211, "c": 10.593}, "sites": [["Li", "4a", 0, 0, 0], ["Au", "4b", 0, 0, 0.5], ["O", "8f", 0.7538, 0.25, 0.125]], "relaxed_in": "r²SCAN", "starting_structure": "a calculated one from the Materials Project"}, "ground_state": {"method": "r²SCAN", "program": "dft", "energy_above_hull_meV_per_atom": 17, "magnetic_order": "none"}, "notes_on_the_results": {"notes": ["HSE06 puts the valence top near k = (0.33, 0, 1), so the holes' masses may differ from these.", "The remaining notes are on the crystal's structure and ground state.", "The crystal lies 17 meV per atom above another structure of this formula, one built by analogy with a form of LiAgO₂, in space group P4_2/mmc."], "on_the_method": {"known_error": "We have no test on bands as narrow as its holes', whose masses depend strongly on the functional, and whose real carriers often hop as small polarons."}}, "run_times": {"this_property": ["r²SCAN single point with band energies, 4 runs (8 atoms, 128 k-points): from 5 s (bands at 1 k-point) to 18 s (bands at 279 k-points) on 4 vCPUs (AMD EPYC), summing to 44 s.", "r²SCAN single point with band energies, 2 runs (8 atoms, 128 k-points, bands at 320 k-points): 9 to 11 s each on 16 vCPUs (AMD EPYC).", "BoltzTraP2, band interpolation and Boltzmann transport (8 atoms, 4 bands, 563 irreducible k-points): 8 s on 4 vCPUs (Intel Xeon).", "Together these used 8.8 vCPU-minutes."]}}